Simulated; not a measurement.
{"formula": "Ba3InBi3", "space_group": "P6_3/m", "property": "Bader charges", "method": {"name": "r²SCAN+rVV10, with Bader's analysis of the density", "program": "our DFT code", "known_error": "In our tests on over 100 crystals, our DFT code's and VASP's mean charges of an element differed by 0.01 e in the median, and by about 0.3 e at most, in perchlorates, where our DFT code's match a calculation with all the electrons."}, "notes": ["A Bader charge is not an oxidation state: in a salt it's usually smaller, and in an alloy it also counts how the atoms share the space.", "Our own script averages the atoms' charges, and gives any maximum of the density on a bond between two like atoms of a non-metal or metalloid to those atoms.", "The values leave out spin–orbit coupling.", "The remaining notes are on the crystal's structure and ground state.", "Without spin–orbit coupling, the gap in r²SCAN+rVV10 of a compound of Pb, Bi or Po can be far wider than the real one, as it is in PbTe and Bi₂Te₃.", "With spin–orbit coupling a gap in r²SCAN+rVV10 is usually too narrow, so it needn't be nearer the real one than the gap without."], "caution": "The crystal's structure or ground state is in some doubt; see the notes after the results.", "structure": {"cell": {"a": 10.226, "c": 7.217}, "sites": [["Ba", "6h", 0.3636, 0.062, 0.25], ["In", "2c", "1/3", "2/3", 0.25], ["Bi", "6h", 0.0674, 0.6931, 0.25]], "relaxed_in": "r²SCAN+rVV10", "starting_structure": "a calculated one from the Alexandria database"}, "values": {"mean_charges_e": {"Ba": 1.3, "In": 0.16, "Bi": -1.35}, "mean_basin_volumes_Å3": {"Ba": 34.1, "In": 36.6, "Bi": 59.7}}, "ground_state": {"method": "r²SCAN+rVV10", "program": "our DFT code", "energy_above_hull_meV_per_atom": 99, "magnetic_order": "none"}, "notes_on_the_results": {"notes": ["The basins leave out 3% of the cell, where the density is under 0.001 electrons per bohr³.", "The remaining notes are on the crystal's structure and ground state.", "The crystal lies 99 meV per atom above another structure of this formula, one built by analogy with a form of Ba₃InAs₃, in space group Pnma."]}, "run_times": {"this_property": ["Our DFT code, r²SCAN+rVV10 single point with Bader charges (14 atoms, 80 k-points): 50 s on 4 vCPUs (AMD EPYC)."]}}